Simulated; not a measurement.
{"formula": "La4GeSi3", "space_group": "Cm", "property": "electric field gradients and quadrupole couplings", "method": {"name": "r²SCAN", "program": "dft", "known_error": "In our tests on 74 crystals, none a known magnet or with a U, 83 quadrupole couplings lay typically 10% from the measured ones, but small ones can be far off, and in four salts with nearly degenerate d orbitals Fe's Mössbauer splittings were mostly 1.6 to 3 times too large."}, "notes": ["The gradients are for atoms at rest. Vzz is the tensor's principal value of largest size. A coupling is the size of eQVzz/h, for the isotope's tabulated quadrupole moment Q (Stone, IAEA, INDC(NDS)-0833, 2021). A site's number counts its element's sites in the structure's order.", "The gradients are those of the magnetic state, whose order, uneven filling of the orbitals or slight distortion can give a site a gradient or an asymmetry that the structure's symmetry forbids. Where it makes a site's atoms differ, the largest is given. An NQR line leaves out the hyperfine field of that order, which would split it."], "caution": "Some of these results are doubtful; see the notes after them.", "values": {"sites": {"La1": {"Vzz_1e21_V_per_m2": 11.6, "asymmetry": 0.36, "Vzz_axis": "along a", "isotope": "139La", "quadrupole_coupling_size_MHz": 57.7, "highest_NQR_line_MHz": 12.2}, "La2": {"Vzz_1e21_V_per_m2": 11.8, "asymmetry": 0.3, "Vzz_axis": "along a", "isotope": "139La", "quadrupole_coupling_size_MHz": 58.8, "highest_NQR_line_MHz": 12.5}, "La3": {"Vzz_1e21_V_per_m2": 3.27, "asymmetry": 0.45, "Vzz_axis": "along b", "isotope": "139La", "quadrupole_coupling_size_MHz": 16.3, "highest_NQR_line_MHz": 3.42}, "La4": {"Vzz_1e21_V_per_m2": 3.96, "asymmetry": 0.37, "Vzz_axis": "along b", "isotope": "139La", "quadrupole_coupling_size_MHz": 19.7, "highest_NQR_line_MHz": 4.17}, "Ge": {"Vzz_1e21_V_per_m2": -10.0, "asymmetry": 0.62, "isotope": "73Ge", "quadrupole_coupling_size_MHz": 47.6, "highest_NQR_line_MHz": 7.69}, "Si1": {"Vzz_1e21_V_per_m2": -3.67, "asymmetry": 0.67}, "Si2": {"Vzz_1e21_V_per_m2": -3.31, "asymmetry": 0.78}, "Si3": {"Vzz_1e21_V_per_m2": -3.66, "asymmetry": 0.76}}}, "structure": {"cell": {"a": 13.574, "b": 4.605, "c": 6.678, "beta": 90.31}, "sites": [["La", "2a", 0, 0, 0], ["La", "2a", 0.1008, 0, 0.4985], ["La", "2a", 0.2742, 0, 0.9973], ["La", "2a", 0.824, 0, 0.5036], ["Ge", "2a", 0.4547, 0, 0.3113], ["Si", "2a", 0.4586, 0, 0.692], ["Si", "2a", 0.6409, 0, 0.8131], ["Si", "2a", 0.6456, 0, 0.1837]], "relaxed_in": "r²SCAN", "starting_structure": "a calculated one from the Open Quantum Materials Database"}, "ground_state": {"method": "r²SCAN", "program": "dft", "energy_above_hull_meV_per_atom": 10, "magnetic_order": "ferromagnetic", "kind_of_order_is_decided_in_this_method": false}, "notes_on_the_results": {"notes": ["At Ge, Si1, Si2 and Si3, a coarser mesh of k-points may change the gradient by up to a quarter, or by 0.04 × 10²¹ V/m² where it is small.", "The remaining notes are on the crystal's structure and ground state.", "Learned potentials relaxed some other structures of this formula and put them higher, and DFT didn't calculate them, so one may still be lower.", "The magnetic order is undecided, since a rougher run with opposed spins, which are slight within the atomic spheres, ended near or below parallel spins and wasn't followed up. DFT often gives a metal weak moments that the real one lacks, so this one's may not be real."]}, "run_times": {"this_property": ["r²SCAN single point with electric field gradients, 2 runs (8 atoms, spin-polarised): 2.2 min (900 k-points) and 4.1 min (1,920 k-points) on 16 vCPUs (AMD EPYC)."]}}